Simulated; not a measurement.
{"formula": "LiNbO3", "space_group": "R3c", "property": "point defect", "of": {"defect": "Co on Li's site"}, "method": {"name": "HSE06 supercell at one k-point, with the atoms relaxed from where r²SCAN left them after a search in PBEsol, and corrected for its size, with r²SCAN's changes of energy in a larger supercell of 190 atoms", "program": "VASP 6.6.1, with our DFT code for the band gap and the permittivities, and pydefect 0.10.1 for the correction", "known_error": "Twelve levels of V to Ni in five semiconductors, none an oxide or halide, lay 0.2 eV too near the valence band on average and up to 0.75; those tests had no larger supercell and no relaxation in the hybrid."}, "notes": ["Charges from +4 to 0 were calculated, in a supercell of 80 atoms whose images lie 10.3 Å apart. There, at one mean-value k-point, away from Γ, VASP relaxed 30 defect structures with PBEsol, and then, with r²SCAN, the best at each charge that the defect held. A relaxation stops, often at its first step in the second functional, once it is predicted to gain under 4 meV more in the first or 8 meV in the second, and that gain is counted. One that runs out of steps may have up to 50 meV left. The size correction (after Kumagai and Oba) uses a static permittivity of 24 to 39 by axis.", "In such a compound of Nb, HSE06's gap may be too wide as well as too narrow, and the levels' depths err with it.", "The remaining notes are on the crystal's structure and ground state.", "In a wide-gap oxide of Ti, V, Nb, Ta, Mo or W, the gap in r²SCAN is typically 0 to 15% below the measured edge of absorption, by our tests."], "caution": "Some of these results are doubtful; see the notes after them.", "structure": {"cell": {"a": 5.137, "c": 13.885}, "sites": [["Li", "6a", 0, 0, 0], ["Nb", "6a", 0, 0, 0.2178], ["O", "18b", 0.0448, 0.3436, 0.2808]], "relaxed_in": "r²SCAN", "starting_structure": "a measured one from the Crystallography Open Database"}, "values": {"host_band_gap_eV": 5.12, "stable_charges": [4, 3, 2, 1, 0], "further_charges_may_be_stable": true, "transition_levels": [{"charges": "+4/+3", "above_valence_band_eV": 0.58, "below_conduction_band_eV": 4.54}, {"charges": "+3/+2", "above_valence_band_eV": 1.01, "below_conduction_band_eV": 4.11}, {"charges": "+2/+1", "above_valence_band_eV": 2.02, "below_conduction_band_eV": 3.1}, {"charges": "+1/0", "above_valence_band_eV": 4.41, "below_conduction_band_eV": 0.71}], "capture_of_a_carrier": {"charge_before": 3, "captures": "electron", "zero_phonon_line_eV": 4.11, "relaxation_energy_eV": 0.76, "mean_phonon_energy_meV": 78, "huang_rhys_factor": 9.7, "classical_barrier_to_nonradiative_capture_eV": 3.67, "emission_peak_if_radiative_eV": 3.35, "emission_width_at_300_K_eV": 0.6}}, "ground_state": {"method": "r²SCAN", "program": "our DFT code", "energy_above_hull_meV_per_atom": 0, "magnetic_order": "none"}, "notes_on_the_results": {"notes": ["VASP then relaxed the perfect cell and five of the defect's structures in HSE06, on the same lattice. The perfect cell's atoms moved by up to 0.03 Å, which gained 0.18 eV, and the defect's structures were given the same moves beforehand. The valence-band top is the perfect cell's highest level, moved by r²SCAN's step from its k-point to the true top. The gap of 5.12 eV is HSE06's by our DFT code on r²SCAN's structure, plus the 0.09 eV by which relaxing widened it at the cell's k-point.", "With r²SCAN, VASP also relaxed the states that are stable or nearly so in a larger supercell, of 190 atoms whose images lie 13.7 Å apart, and corrected them likewise. That changed their energies by −0.06 eV at +4, −0.08 eV at +3, −0.08 eV at +2, −0.02 eV at +1 and 0.00 eV at 0. HSE06 wasn't run in that cell, and its energies at those charges are given the same changes.", "As the Fermi level rises through the gap, the defect's charge goes from +4 to +3, then +2, then +1, then 0. (+4/+3) lies 0.58 eV above the valence-band top and 4.54 eV below the conduction-band bottom. (+3/+2) lies 1.01 eV above the valence-band top and 4.11 eV below the conduction-band bottom. (+2/+1) lies 2.02 eV above the valence-band top and 3.10 eV below the conduction-band bottom. (+1/0) lies 4.41 eV above the valence-band top and 0.71 eV below the conduction-band bottom. No negative state was found to be stable in the gap.", "Counting from the valence-band top, the study from r²SCAN's energies, in HSE06's gap of 5.03 eV on r²SCAN's structure, has (+4/+3) at 0.96 eV; (+3/+2) at 1.48 eV; (+2/+1) at 2.71 eV; (+1/0) at 3.86 eV.", "At a charge of +2, it has 6 O at 1.90 to 1.96 Å, where Li had 6 O at 2.07 to 2.25 Å, and lies 0.3 Å off the site. At a charge of +1, with three unpaired electrons and 92% of the atoms' spin on one Co, it has 6 O at 2.05 to 2.16 Å, where Li had 6 O at 2.07 to 2.25 Å. At a charge of +3, with one unpaired electron and 85% of the atoms' spin on one Co, it has 6 O at 1.85 to 1.93 Å, where Li had 6 O at 2.07 to 2.25 Å, and lies 0.3 Å off the site. At a charge of 0, with two unpaired electrons and 79% of the atoms' spin on one Co, it has 6 O at 2.14 Å, where Li had 6 O at 2.07 to 2.25 Å, and lies 0.3 Å off the site. At a charge of +4, with two unpaired electrons and 85% of the atoms' spin on one Co and one O, it has 6 O at 1.83 to 1.93 Å, where Li had 6 O at 2.07 to 2.25 Å, and lies 0.3 Å off the site.", "The defect's own relaxation in HSE06 gained 0.25 eV at +4, 0.06 eV at +3, 0.04 eV at +2, 0.03 eV at +1 and 0.05 eV at 0.", "At a charge of +3 the defect can capture an electron from the conduction-band bottom, which frees 4.11 eV. The atoms then move, by 1.3 amu^½ Å in mass-weighted distance, and give 0.76 eV to phonons, so the emission peaks at 3.35 eV. Of that relaxation, 0.32 eV is the correction for the cell's size, mostly for the ions' polarisation beyond it. The motion and its forces are only those within the cell. By the forces that set off that motion, the phonons' mean energy is 78 meV, and so the Huang–Rhys factor is 9.7. That makes the band 0.58 eV wide at half its height in the cold, and 0.60 eV at 300 K. The two states' parabolas cross 3.7 eV up, which is the classical barrier to capture without light. Any error in HSE06's gap passes into these energies. Stiff modes rule the phonons' mean energy, so the Huang–Rhys factor is a lower bound. This isn't the light of a transition within Co's own d or f shells, which wasn't calculated. In our one test, HSE06 put the emission of C in GaN 0.6 eV too low.", "Where Co has a partly filled d or f shell, its levels are less sure, since its starting structures and spins are r²SCAN's, and a hybrid too can misplace such a shell. No run was made at a negative charge, since the search stops where PBEsol shows no level of the defect's own for more electrons, so such a state isn't ruled out.", "No charge more positive than +4 was calculated, though it may reach one, so a level may be missing. Only the nearest neighbours are listed, so longer bonds may be left out."]}, "run_times": {"this_property": ["Our DFT code, r²SCAN single point (10 atoms, 108 k-points): 6 s on 4 vCPUs (AMD EPYC).", "Our DFT code, HSE06 single point with band energies (10 atoms, 4×4×4 k-mesh, bands at 5 k-points): 23 s on 16 vCPUs (AMD EPYC).", "Our DFT code, r²SCAN single point with band energies (10 atoms, 6×6×6 k-mesh, bands at 4 k-points): 8 s on 4 vCPUs (AMD EPYC).", "Our DFT code, r²SCAN DFPT Γ-point phonons, permittivity and Born charges with their ground state (10 atoms, 108 k-points, 108-point k-mesh for the density and further k-points of its own for the field's response): 26 s on 4 vCPUs (AMD EPYC 9R45).", "pydefect, finite-size charge corrections, 38 runs: 1 to 4 s each on 4 vCPUs, summing to 86 s.", "Its runs, timed or not, include those on the perfect crystal, and the semilocal search for the defect's structures."]}}